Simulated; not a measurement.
{"formula": "LaZnAsO", "space_group": "P4/nmm", "property": "electronic permittivity and Born charges", "method": {"name": "HSE06 perturbation theory, with the ions held, on the structure from r²SCAN", "program": "dft", "known_error": "In our tests of HSE06 on 19 crystals without moments, the electronic permittivity was typically 2% from the measured one, and at worst 35% too low."}, "notes": ["The indices and the reflectance, at normal incidence, hold well below the gap and above the vibrations, and the polarisability is by Clausius and Mossotti's relation. A single permittivity is a mean over directions, and the single index and the reflectance follow from the mean electronic permittivity. The principal indices are listed lowest first, and the birefringence is their spread.", "Tensors have x along a and y in the plane of a and b, and a Born tensor is that of the atom at its site's listed position, with a row for each direction of the field.", "The structure's stability wasn't tested in HSE06."], "caution": "Some of these results are doubtful; see the notes after them.", "structure": {"origin_choice": 2, "cell": {"a": 4.09, "c": 9.109}, "sites": [["La", "2c", 0.25, 0.25, 0.3662], ["Zn", "2a", 0.75, 0.25, 0], ["As", "2c", 0.25, 0.25, 0.8314], ["O", "2b", 0.75, 0.25, 0.5]], "relaxed_in": "r²SCAN", "starting_structure": "a calculated one from the Materials Project"}, "values": {"electronic_permittivity": 8.36, "refractive_index": 2.89, "principal_refractive_indices": [2.617, 3.018, 3.018], "birefringence": 0.401, "reflectance_below_the_gap": 0.236, "electronic_polarisability_Å3_per_formula_unit": 12.9, "electronic_permittivity_tensor": [[9.11, 0, 0], [0, 9.11, 0], [0, 0, 6.85]], "born_charges_e": [{"site": "La", "mean": 4.79, "tensor": [[4.6, 0, 0], [0, 4.6, 0], [0, 0, 5.17]]}, {"site": "Zn", "mean": 1.65, "tensor": [[2.08, 0, 0], [0, 2.08, 0], [0, 0, 0.81]]}, {"site": "As", "mean": -3.0, "tensor": [[-3.48, 0, 0], [0, -3.48, 0], [0, 0, -2.03]]}, {"site": "O", "mean": -3.44, "tensor": [[-3.19, 0, 0], [0, -3.19, 0], [0, 0, -3.95]]}]}, "ground_state": {"method": "r²SCAN", "program": "dft", "energy_above_hull_meV_per_atom": 0, "magnetic_order": "none"}, "notes_on_the_results": {"notes": ["Where the gap without exact exchange is narrow or closed, as it is here, HSE06's electronic permittivity can be far off.", "The remaining notes are on the crystal's structure and ground state.", "At its size, the gap in r²SCAN is typically 20 to 40% too narrow, by our tests, and can be under half the real one."]}, "run_times": {"this_property": ["HSE06 single point (8 atoms, 64 k-points): 15 s on 16 vCPUs (AMD EPYC).", "HSE06 DFPT permittivity and Born charges with their ground state (8 atoms, 64 k-points): 4.5 min on 16 vCPUs (AMD EPYC).", "HSE06 DFPT permittivity and Born charges with their ground state (8 atoms, 216 k-points, 288-point k-mesh for the field's response in a reduced basis, 3×3×3 k-mesh for the exact exchange in that response): 38 min on 32 vCPUs (Intel Xeon).", "Together these used 21 vCPU-hours."]}}